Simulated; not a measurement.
{"formula": "CsCaYI6", "space_group": "P-31c", "property": "electric field gradients and quadrupole couplings", "method": {"name": "r²SCAN+rVV10", "program": "dft", "known_error": "In our tests on 74 crystals, 83 quadrupole couplings of various elements lay typically 10% from the measured ones, and within 25% four times in five, though small ones can be far off."}, "notes": ["The gradients are for atoms at rest. Vzz is the tensor's principal value of largest size. A coupling is the size of eQVzz/h, for the isotope's tabulated quadrupole moment Q (Stone, IAEA, INDC(NDS)-0833, 2021).", "Spin–orbit coupling is left out, which can move the gradients at and beside I. In our tests it moved some heavy elements' by next to nothing, and Bi's in Bi₂Se₃ by over half.", "The remaining notes are on the crystal's structure and ground state.", "The gap of a halide in r²SCAN+rVV10 is typically 25 to 35% too narrow, by our tests.", "With spin–orbit coupling a gap in r²SCAN+rVV10 is usually too narrow, so it needn't be nearer the real one than the gap without."], "caution": "Some of these results are doubtful; see the notes after them.", "structure": {"cell": {"a": 7.975, "c": 16.08}, "sites": [["Cs", "2b", 0, 0, 0], ["Ca", "2c", "1/3", "2/3", 0.25], ["Y", "2d", "2/3", "1/3", 0.25], ["I", "12i", 0.0082, 0.3835, 0.6381]], "relaxed_in": "r²SCAN+rVV10", "starting_structure": "a calculated one from the Alexandria database"}, "values": {"sites": {"Cs": {"Vzz_1e21_V_per_m2": -1.38, "asymmetry": 0.0, "isotope": "133Cs", "quadrupole_coupling_size_MHz": 0.115, "highest_NQR_line_MHz": 0.025}, "Ca": {"Vzz_1e21_V_per_m2": -0.166, "asymmetry": 0.0, "isotope": "43Ca", "quadrupole_coupling_size_MHz": 0.163, "highest_NQR_line_MHz": 0.035}, "Y": {"Vzz_1e21_V_per_m2": -1.13, "asymmetry": 0.0}, "I": {"Vzz_1e21_V_per_m2": 11.7, "asymmetry": 0.99, "isotope": "127I", "quadrupole_coupling_size_MHz": 194, "highest_NQR_line_MHz": 51.4}}}, "ground_state": {"method": "r²SCAN+rVV10", "program": "dft", "energy_above_hull_meV_per_atom": 39, "magnetic_order": "none"}, "notes_on_the_results": {"notes": ["By Löwdin's projections, I's p orbital along the axis of Vzz holds 1.74 electrons, and the two across it 1.83 each on average. These counts move charge from anions to cations, so they compare only between sites with like neighbours, and to about 0.03 electron. In our tests an imbalance of under 0.2 electron followed the gradient poorly.", "Where the asymmetry is near 1, Vzz's sign and axis say little.", "The remaining notes are on the crystal's structure and ground state.", "The ground state's band edges weren't searched for again with spin–orbit coupling, so its gap with that may be too wide."]}, "run_times": {"this_property": ["r²SCAN+rVV10 single point with electric field gradients (18 atoms, 75 k-points): 19 s on 16 vCPUs (Intel Xeon).", "r²SCAN+rVV10 single point (18 atoms, 75 k-points): 37 s on 16 vCPUs (Intel Xeon).", "Together these used 15 vCPU-minutes."]}}